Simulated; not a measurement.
{"subject": "A step of wet etching: the B–F bond of [B(OH)₃–F]⁻, attacked in water by H₃O⁺ (hydrolysis), with 3 further water molecules", "context": "The molecule can be a dissolved product of etching. The etchant is met in acid baths. Clusters and etchants are crossed systematically, so this needn't be a workable etch, and one step's rate isn't a film's etch rate.", "cluster_smiles": "O[B-:1](O)(O)[F:2]", "etchant_smiles": "[OH3+:3]", "numbered_atoms": "1 is the centre, 2 leaves it, and 3 or an atom like it attacks. Protons on N, O, S and halogens are free to move, so the names are of the starting forms.", "total_charge": 0, "method": {"search": "A learned potential (OrbMol-v2), with a correction for the solvent that we fitted to DFT, searched at random for the complexes, intermediates and saddles, with protons passing directly or by way of the other molecules. It kept only paths on which the named etchant breaks the named bond, though a water may bind the centre too, and which leave the cluster's other bonds whole. So an attack by another of the molecules, on another bond or on a capping group may be faster. Most of that search ran on a quicker network that we taught to copy the potential, which then refined the lowest. All structures are closed shells, so no path by way of radicals, or of the solid's own electrons and holes, was searched.", "structures_and_vibrations": "B3LYP-D4 in PySCF, in a C-PCM continuum of water with SMD's radii (but at least 2 Å for metals), then converged the lowest candidates, followed each saddle downhill to both its ends by relaxations in short steps, and gave the vibrations, by differences of its forces. Its basis is def2-SVP on H to F, and def2-TZVP on heavier atoms without the main groups' f functions, with diffuse functions on N, chalcogens and halogens. Every structure, vibration and energy here is from DFT or beyond. ", "energies": "Final energies are single points by PySCF, in the def2-TZVPD basis with density fitting, in SMD's continuum of water at 25 °C, with SMD18's radii for Br and I and at least 2 Å for each metal. Elements past Kr have def2's scalar-relativistic core potentials, and there is no other relativity, no spin–orbit coupling and no counterpoise correction. The second continuum is C-PCM, with 1.2 times the van der Waals radii (1.32 Å for H, and at least 2.4 Å for metals) and no surface tensions. The values in a vacuum are on the same structures. There most ions with two or more negative charges don't bind their last electrons, which only the basis holds in. CCSD(T) is a composite estimate of its basis limit in a vacuum, with ωB97M-V's solvation energy added: Hartree–Fock in quadruple zeta, MP2's correlation extrapolated from triple and quadruple zeta (both by PySCF), and Psi4's DLPNO-CCSD(T) less its local MP2 in triple zeta, with its normal cut-offs, but for a tight one on pairs and looser ones on triples. The bases are jun-cc-pV(n+d)Z for H, B to F and Al to Cl, cc-pwCVnZ for the d block, and aug-cc-pwCVnZ less its highest diffuse shell for the heavier p block, with core potentials from Cu on. The d block's outer cores and the heavier p block's d shells are correlated, and other cores are frozen. On 14 small reactions of ours, the local approximation was 0.014 eV (0.6% of their mean size) from canonical CCSD(T) on average, and at most 0.04 eV (3%), and bound every complex a little too weakly.", "charges_and_bond_orders": "Charges, Wiberg's bond orders (both in intrinsic atomic orbitals) and frontier levels are ωB97M-V's in SMD. Atoms are numbered by their lines in that point's own structure, and angles are in degrees.", "free_energies": "A free energy adds to each method's energy the zero-point and thermal terms of a rigid rotor and harmonic oscillator, with Grimme's free-rotor entropy for soft modes, at 1 mol/L. Each state is the lowest arrangement that was found for it, with no symmetry number or entropy of conformers, so values are for one bond. Changes of conformer and of hydrogen bonds, the moves of protons away from an intermediate's centre or within the reactants' and products' complexes, and a metal's uptake of water are all taken to be fast.", "barriers_and_rates": "The barrier is the largest rise in free energy along the path, from the separate reactants, their complex, or any intermediate that is reached before that rise's top. B3LYP-D4, with estimated thermal terms, judges which minima off the path are so reached. But where such a minimum seemed deep enough to raise the barrier, and its way in lay within about 30 kJ/mol of that top, ωB97M-V at 25 °C settles it for all methods. Every method's barrier is along the path that is lowest by ωB97M-V, which needn't be its own lowest. Rates are Eyring's, with no tunnelling or recrossing. The continuum is that of pure water at 25 °C at every temperature, which is a rough stand-in for a hot or concentrated bath, and its own entropy is counted in the energy. Bringing molecules together costs a gas's entropy here, so a barrier from the separate reactants probably grows too fast with temperature, by roughly 15 kJ/mol in 100 K, and these rates give no reliable activation energy."}, "known_errors": "These calculations missed their check against measurements, in every method. On 31 measured rates of molecules in water, ωB97M-V's barriers are 13 kJ/mol (17%) off on average, which is over a hundredfold in rate. It orders 49 of 53 clearly different pairs of molecules' rates rightly, but its differences are about as far off as the measured ones are large. Against 19 etch rates of Si, Ge and their compounds, each taken as one site's barrier, it's 27 kJ/mol (30%) off, and orders only 16 of 21 clear pairs rightly, so it doesn't predict selectivities. Its 22 activation energies are 30 kJ/mol (51%) too low on average. No molecule tested an oxidation, fluoride's attack on Si, or any bond of Si or Ge but Si–O, and nothing tested HfO₂, ZrO₂, a low-k film or any III–V compound but AlN. For four reactions of fluoroborates, ωB97M-V's barriers are 16 kJ/mol (17%) off on average. Water's own path also runs in such a bath, so a barrier above water's doesn't mean that this etchant slows the step. In our own tests, three new searches in place of the one, with an earlier and less thorough way of following them up, moved 102 barriers by 4 kJ/mol (6%) on average, 13 of them by over 10, and by at most 26. Converging and vibrating the structures again in a triple-zeta basis on every atom moved 21 smaller cases' barriers by 1.2 kJ/mol (1.4%) on average, and by at most 4. The forces leave out the grid's response. Adding it, on a finer grid, moved 34 structures' free energies by 0.3 kJ/mol on average (0.4% of a typical barrier), and by at most 3.", "separate_reactants": {"about": "The zero of every level is the cluster alone at 1 mol/L, and the etchant together with its waters at 1 mol/L, each in the continuum.", "cluster": {"centre": "B2", "centre's_charge": 0.96, "centre's_neighbours": [{"atoms": "B2–F5", "group": "F, which leaves", "length_ang": 1.479, "bond_order": 0.63, "charge": -0.58, "hydrogen_bonds_accepted": 0}, {"atoms": "B2–O1", "group": "OH", "length_ang": 1.46, "bond_order": 0.79, "charge": -0.85, "hydrogen_bonds_accepted": 0, "angle_from_the_leaving_atom": 108}, {"atoms": "B2–O3", "group": "OH", "length_ang": 1.46, "bond_order": 0.79, "charge": -0.85, "hydrogen_bonds_accepted": 0, "angle_from_the_leaving_atom": 109}, {"atoms": "B2–O4", "group": "OH", "length_ang": 1.46, "bond_order": 0.79, "charge": -0.85, "hydrogen_bonds_accepted": 0, "angle_from_the_leaving_atom": 108}], "highest_filled_eV": -10.556, "lowest_empty_eV": 0.784}, "etchant_with_its_waters": {"molecules": "H₃O⁺ + 3 H₂O", "highest_filled_eV": -12.24, "imaginary_modes_counted_as_real_per_cm": ["30i"]}}, "mechanism": "dissociative: the bond breaks before the new group binds", "lowest_path_found": [{"point": "the reactants' complex", "molecules": "BH₄O₃F + 4 H₂O", "free_energy_at_25_C_kJ_per_mol": {"ωB97M-V": -13.3, "PBE0-D3(BJ)": -17.6, "r²SCAN-D4": -20.7, "LC-ωPBE-D3(BJ)": -8.3, "CCSD(T)": -15.1, "ωB97M-V in C-PCM": -37.0}, "energy_without_thermal_terms_by_ωB97M-V_kJ_per_mol": -79.8, "centre": "B2", "centre's_charge": 0.98, "centre's_neighbours": [{"atoms": "B2–F5", "group": "F, which leaves", "length_ang": 1.416, "bond_order": 0.72, "charge": -0.52, "hydrogen_bonds_accepted": 0}, {"atoms": "B2–O1", "group": "OH₂", "length_ang": 1.559, "bond_order": 0.59, "charge": -0.64, "hydrogen_bonds_accepted": 0, "angle_from_the_leaving_atom": 104}, {"atoms": "B2–O3", "group": "OH", "length_ang": 1.44, "bond_order": 0.82, "charge": -0.77, "hydrogen_bonds_accepted": 1, "angle_from_the_leaving_atom": 109}, {"atoms": "B2–O4", "group": "OH", "length_ang": 1.439, "bond_order": 0.83, "charge": -0.77, "hydrogen_bonds_accepted": 1, "angle_from_the_leaving_atom": 114}]}, {"point": "saddle 1", "what": "Between the two ends of its descents, B2–F5 breaks and H19 moves from O8 to F5.", "unstable_mode_per_cm": "319i", "that_mode_mostly_changes": ["B2–F5", "F5–H19"], "free_energy_at_25_C_kJ_per_mol": {"ωB97M-V": 27.4, "PBE0-D3(BJ)": 23.5, "r²SCAN-D4": 16.9, "LC-ωPBE-D3(BJ)": 35.4, "CCSD(T)": 31.9, "ωB97M-V in C-PCM": 7.8}, "energy_without_thermal_terms_by_ωB97M-V_kJ_per_mol": -37.9, "centre": "B2", "centre's_charge": 0.94, "centre's_neighbours": [{"atoms": "B2–F5", "group": "F, which leaves", "length_ang": 1.902, "bond_order": 0.29, "charge": -0.58, "hydrogen_bonds_accepted": 1}, {"atoms": "B2–O1", "group": "OH", "length_ang": 1.414, "bond_order": 0.87, "charge": -0.75, "hydrogen_bonds_accepted": 1, "angle_from_the_leaving_atom": 100}, {"atoms": "B2–O3", "group": "OH", "length_ang": 1.4, "bond_order": 0.92, "charge": -0.78, "hydrogen_bonds_accepted": 0, "angle_from_the_leaving_atom": 100}, {"atoms": "B2–O4", "group": "OH", "length_ang": 1.393, "bond_order": 0.94, "charge": -0.8, "hydrogen_bonds_accepted": 0, "angle_from_the_leaving_atom": 101}], "other_changing_bonds": [{"atoms": "F5–H19", "length_ang": 1.268, "bond_order": 0.3}, {"atoms": "O8–H19", "length_ang": 1.107, "bond_order": 0.53}]}, {"point": "intermediate 1", "what": "an intermediate with the bond broken and nothing in its place", "molecules": "BH₃O₃ + HF + 4 H₂O", "free_energy_at_25_C_kJ_per_mol": {"ωB97M-V": -11.3, "PBE0-D3(BJ)": -19.8, "r²SCAN-D4": -20.2, "LC-ωPBE-D3(BJ)": -4.5, "CCSD(T)": -13.4, "ωB97M-V in C-PCM": -36.5}, "energy_without_thermal_terms_by_ωB97M-V_kJ_per_mol": -72.5, "centre": "B2", "centre's_charge": 0.97, "centre's_neighbours": [{"atoms": "B2–F5", "group": "FH, which leaves", "length_ang": 4.781, "bond_order": 0, "charge": -0.59, "hydrogen_bonds_accepted": 1}, {"atoms": "B2–O1", "group": "OH", "length_ang": 1.366, "bond_order": 1.02, "charge": -0.77, "hydrogen_bonds_accepted": 0, "angle_from_the_leaving_atom": 62}, {"atoms": "B2–O3", "group": "OH", "length_ang": 1.378, "bond_order": 0.98, "charge": -0.76, "hydrogen_bonds_accepted": 0, "angle_from_the_leaving_atom": 140}, {"atoms": "B2–O4", "group": "OH", "length_ang": 1.374, "bond_order": 0.98, "charge": -0.75, "hydrogen_bonds_accepted": 1, "angle_from_the_leaving_atom": 77}]}, {"point": "saddle 2", "what": "Between the two ends of its descents, B2–O7 forms and H14 moves from F5 to O8.", "unstable_mode_per_cm": "219i", "that_mode_mostly_changes": ["B2–O7"], "free_energy_at_25_C_kJ_per_mol": {"ωB97M-V": 23.2, "PBE0-D3(BJ)": 16.5, "r²SCAN-D4": 13.6, "LC-ωPBE-D3(BJ)": 27.8, "CCSD(T)": 26.0, "ωB97M-V in C-PCM": -3.5}, "energy_without_thermal_terms_by_ωB97M-V_kJ_per_mol": -35.3, "centre": "B2", "centre's_charge": 0.94, "centre's_neighbours": [{"atoms": "B2–F5", "group": "FH, which leaves", "length_ang": 3.919, "bond_order": 0, "charge": -0.61, "hydrogen_bonds_accepted": 1}, {"atoms": "B2–O1", "group": "OH", "length_ang": 1.407, "bond_order": 0.89, "charge": -0.74, "hydrogen_bonds_accepted": 1, "angle_from_the_leaving_atom": 76}, {"atoms": "B2–O3", "group": "OH", "length_ang": 1.4, "bond_order": 0.93, "charge": -0.78, "hydrogen_bonds_accepted": 0, "angle_from_the_leaving_atom": 136}, {"atoms": "B2–O4", "group": "OH", "length_ang": 1.406, "bond_order": 0.89, "charge": -0.74, "hydrogen_bonds_accepted": 1, "angle_from_the_leaving_atom": 87}, {"atoms": "B2–O7", "group": "OH₂", "length_ang": 1.94, "bond_order": 0.3, "charge": -0.69, "hydrogen_bonds_accepted": 0, "angle_from_the_leaving_atom": 37}], "other_changing_bonds": [{"atoms": "F5–H14", "length_ang": 1.116, "bond_order": 0.43}, {"atoms": "O8–H14", "length_ang": 1.237, "bond_order": 0.4}]}, {"point": "the products' complex", "molecules": "BH₅O₄ + HF + 3 H₂O", "free_energy_at_25_C_kJ_per_mol": {"ωB97M-V": 11.7, "PBE0-D3(BJ)": 6.2, "r²SCAN-D4": 3.6, "LC-ωPBE-D3(BJ)": 13.6, "CCSD(T)": 11.9, "ωB97M-V in C-PCM": -6.6}, "energy_without_thermal_terms_by_ωB97M-V_kJ_per_mol": -48.2, "centre": "B2", "centre's_charge": 0.92, "centre's_neighbours": [{"atoms": "B2–F5", "group": "FH, which leaves", "length_ang": 3.324, "bond_order": 0, "charge": -0.6, "hydrogen_bonds_accepted": 1}, {"atoms": "B2–O1", "group": "OH", "length_ang": 1.478, "bond_order": 0.73, "charge": -0.71, "hydrogen_bonds_accepted": 1}, {"atoms": "B2–O3", "group": "OH", "length_ang": 1.432, "bond_order": 0.86, "charge": -0.81, "hydrogen_bonds_accepted": 0}, {"atoms": "B2–O4", "group": "OH", "length_ang": 1.428, "bond_order": 0.87, "charge": -0.8, "hydrogen_bonds_accepted": 0}, {"atoms": "B2–O7", "group": "OH₂", "length_ang": 1.596, "bond_order": 0.55, "charge": -0.64, "hydrogen_bonds_accepted": 0}]}], "barrier": {"at_25_C_kJ_per_mol": {"ωB97M-V": 40.6, "PBE0-D3(BJ)": 41.1, "r²SCAN-D4": 37.5, "LC-ωPBE-D3(BJ)": 43.7, "CCSD(T)": 47.0, "ωB97M-V in C-PCM": 44.8}, "range_over_the_methods_kJ_per_mol": 9.5, "that_range_as_percent_of_ωB97M-V's_barrier": 23, "by_ωB97M-V_it_runs": "from the reactants' complex to saddle 1", "its_parts_by_ωB97M-V_kJ_per_mol": {"energy_in_a_vacuum": 70.0, "the_continuum": -28.1, "zero_point_energy": -4.3, "thermal_enthalpy": -2.6, "minus_T_times_entropy": 5.7}, "the_same_rise_by_the_structures'_B3LYP-D4_kJ_per_mol": 33.0}, "rates": [{"celsius": 25, "barrier_by_ωB97M-V_kJ_per_mol": 40.6, "log10_of_the_rate_per_second_with_1_mol_per_L_of_etchant": {"ωB97M-V": 5.7, "PBE0-D3(BJ)": 5.6, "r²SCAN-D4": 6.2, "LC-ωPBE-D3(BJ)": 5.1, "CCSD(T)": 4.6, "ωB97M-V in C-PCM": 5.0}, "log10_of_the_dilute_rate_constant_from_the_separate_reactants_by_ωB97M-V_L_per_mol_s": 8.0}, {"celsius": 80, "barrier_by_ωB97M-V_kJ_per_mol": 41.5, "log10_of_the_rate_per_second_with_1_mol_per_L_of_etchant": {"ωB97M-V": 6.7, "PBE0-D3(BJ)": 6.7, "r²SCAN-D4": 7.2, "LC-ωPBE-D3(BJ)": 6.0, "CCSD(T)": 5.8, "ωB97M-V in C-PCM": 6.1}}, {"celsius": 160, "barrier_by_ωB97M-V_kJ_per_mol": 54.0, "log10_of_the_rate_per_second_with_1_mol_per_L_of_etchant": {"ωB97M-V": 6.4, "PBE0-D3(BJ)": 6.9, "r²SCAN-D4": 7.7, "LC-ωPBE-D3(BJ)": 5.5, "CCSD(T)": 5.9, "ωB97M-V in C-PCM": 7.3}}], "other_minima": [{"point": "intermediate 2", "what": "an intermediate with the bond broken and nothing in its place", "molecules": "BH₃O₃ + F⁻ + H₃O⁺ + 3 H₂O", "free_energy_at_25_C_kJ_per_mol": {"ωB97M-V": -2.1, "PBE0-D3(BJ)": -11.9, "r²SCAN-D4": -16.8, "LC-ωPBE-D3(BJ)": 2.9, "CCSD(T)": -0.1, "ωB97M-V in C-PCM": -19.1}, "energy_without_thermal_terms_by_ωB97M-V_kJ_per_mol": -69.3, "centre": "B2", "centre's_charge": 0.96, "centre's_neighbours": [{"atoms": "B2–F5", "group": "F, which leaves", "length_ang": 3.485, "bond_order": 0, "charge": -0.65, "hydrogen_bonds_accepted": 3}, {"atoms": "B2–O1", "group": "OH", "length_ang": 1.376, "bond_order": 1.0, "charge": -0.75, "hydrogen_bonds_accepted": 0, "angle_from_the_leaving_atom": 155}, {"atoms": "B2–O3", "group": "OH", "length_ang": 1.373, "bond_order": 0.99, "charge": -0.75, "hydrogen_bonds_accepted": 1, "angle_from_the_leaving_atom": 44}, {"atoms": "B2–O4", "group": "OH", "length_ang": 1.372, "bond_order": 1.0, "charge": -0.76, "hydrogen_bonds_accepted": 1, "angle_from_the_leaving_atom": 83}]}], "net_reaction": {"about": "That bond's reaction with the neutral reagent, between separate molecules in the continuum with no explicit water, each at 1 mol/L but for water, which is pure. Against eight measured equilibria, ωB97M-V's net reactions are 28 kJ/mol (109%) too favourable for the four in which HF replaces a borate's OH, and 6 (47%) off on average for the rest. Against the NBS tables (Wagman et al., J. Phys. Chem. Ref. Data 11, Suppl. 2, 1982), ωB97M-V in SMD hydrates a lone HF 14 kJ/mol (43%) too weakly, and a water 4 kJ/mol (16%) too strongly, which by itself makes the side with HF too high.", "smiles": "O + O[B-](O)(O)F >> F + O[B-](O)(O)O", "free_energy_at_25_C_kJ_per_mol": {"ωB97M-V": 56.5, "PBE0-D3(BJ)": 55.5, "r²SCAN-D4": 58.1, "LC-ωPBE-D3(BJ)": 56.6, "CCSD(T)": 54.9, "ωB97M-V in C-PCM": 60.0}, "energy_without_thermal_terms_by_ωB97M-V_kJ_per_mol": 64.0}, "other_saddles_or_held_points": {"about": "These are the structures' own B3LYP-D4 energies, with no thermal terms, above the reactants' complex. None is on the paths above.", "list": [{"between": ["intermediate 2", "intermediate 1"], "is_a_saddle": true, "energy_kJ_per_mol": 22.2, "changing_bonds_ang": ["O–H 1.21", "O–H 1.25", "F–H 1.13", "O–H 1.17"]}, {"between": ["the reactants' complex", "intermediate 2"], "is_a_saddle": true, "energy_kJ_per_mol": 40.8, "changing_bonds_ang": ["B–F 2.06"]}]}, "starts_in_the_search": 9490, "series": ["B⁻–F, with OH or F on the centre, in which what changes is the number of F groups on the centre", "[B(OH)₃–F]⁻ with each etchant"], "structures_ang": {"the separate cluster": ["O 0.026 0.884 -1.149", "B 0.013 0.022 0.030", "O 0.908 -1.115 -0.163", "O -1.344 -0.437 0.311", "F 0.490 0.807 1.190", "H 0.920 1.207 -1.329", "H 0.916 -1.682 0.620", "H -1.928 0.313 0.489"], "the reactants' complex": ["O -0.943 0.490 -0.563", "B 0.429 0.062 -1.166", "O 1.149 -0.804 -0.268", "O 1.173 1.259 -1.458", "F 0.070 -0.679 -2.317", "O -0.607 1.851 1.627", "O -2.459 -1.563 -0.070", "O 1.882 2.591 0.828", "O -0.246 -3.016 0.510", "H -1.569 -0.295 -0.392", "H 1.531 -0.324 0.481", "H 0.680 1.870 -2.026", "H -0.850 1.005 0.309", "H 0.333 2.142 1.495", "H -0.592 1.274 2.407", "H -2.917 -1.887 -0.861", "H -1.745 -2.228 0.116", "H 1.727 2.123 -0.030", "H 2.637 2.139 1.233", "H -0.018 -3.748 -0.083", "H 0.334 -2.263 0.229"], "saddle 1": ["O -1.149 0.921 -1.082", "B -2.003 -0.154 -0.748", "O -3.373 0.089 -0.911", "O -1.541 -1.444 -0.998", "F -1.881 -0.086 1.149", "O 1.560 0.925 -1.045", "O 1.698 1.593 1.606", "O 0.314 -0.606 1.891", "O 1.213 -1.677 -0.345", "H -1.563 1.784 -0.938", "H -3.904 -0.702 -0.743", "H -0.581 -1.560 -0.852", "H 0.574 0.985 -1.144", "H 1.941 1.345 -1.830", "H 1.572 -0.840 -0.727", "H 1.804 1.483 0.630", "H 2.595 1.550 1.973", "H 0.850 0.256 1.887", "H -0.714 -0.356 1.566", "H 0.706 -1.142 1.137", "H 1.884 -2.364 -0.474"], "intermediate 1": ["O 2.149 0.776 -0.562", "B 2.184 -0.380 0.165", "O 3.292 -0.659 0.935", "O 1.185 -1.323 0.212", "F -1.807 2.246 0.349", "O -0.408 -1.001 2.516", "O -0.185 1.605 -1.744", "O -2.270 -0.053 0.796", "O -0.961 -0.962 -1.425", "H 1.303 1.002 -1.014", "H 3.956 0.046 0.903", "H 0.439 -1.192 -0.424", "H -0.636 -1.846 2.934", "H -1.655 -0.389 1.504", "H 0.237 -1.229 1.810", "H -0.157 2.234 -2.481", "H -0.764 2.005 -1.056", "H -1.953 -0.500 -0.027", "H -2.019 1.241 0.579", "H -0.751 -0.075 -1.804", "H -1.179 -1.545 -2.167"], "saddle 2": ["O -0.389 0.635 -1.557", "B -1.473 0.751 -0.668", "O -2.592 1.532 -0.979", "O -1.740 -0.434 0.041", "F 1.681 1.143 1.626", "O 1.815 -1.003 -1.658", "O -0.658 1.903 0.663", "O 2.122 -1.077 0.983", "O -0.225 -2.212 1.484", "H -0.262 1.416 -2.113", "H -2.385 2.312 -1.514", "H -2.590 -0.395 0.503", "H 2.495 -0.521 -2.152", "H 1.905 0.091 1.329", "H 1.022 -0.413 -1.662", "H 0.208 1.588 1.031", "H -1.240 2.030 1.429", "H 1.291 -1.584 1.222", "H 2.119 -1.071 -0.018", "H -0.330 -3.087 1.079", "H -0.773 -1.602 0.933"], "the products' complex": ["O 0.617 -1.044 -0.547", "B -0.549 -1.228 0.342", "O -1.547 -2.059 -0.260", "O -0.104 -1.676 1.622", "F 0.223 -0.203 -2.725", "O -1.905 1.192 -1.792", "O -1.217 0.207 0.552", "O 2.645 0.415 0.639", "O 0.506 1.894 1.564", "H 1.356 -0.545 -0.125", "H -1.820 -1.746 -1.134", "H -0.846 -1.836 2.222", "H -2.749 0.861 -2.138", "H 0.416 -0.590 -1.741", "H -1.209 0.728 -2.311", "H -1.546 0.609 -0.313", "H -0.583 0.875 0.972", "H 3.196 -0.069 1.275", "H 3.272 0.845 0.035", "H 0.491 1.928 2.533", "H 1.351 1.442 1.330"], "intermediate 2": ["O -0.157 1.199 -2.638", "B 0.006 0.170 -1.739", "O 1.249 0.075 -1.164", "O -1.054 -0.654 -1.456", "F 1.380 -1.363 1.074", "O -2.152 0.374 0.994", "O 0.235 0.508 2.044", "O -0.531 -2.813 0.039", "O 1.438 2.314 0.579", "H -1.040 1.212 -3.035", "H 1.321 -0.563 -0.411", "H -0.839 -1.476 -0.935", "H -2.595 1.233 0.916", "H -0.713 0.485 1.677", "H -1.955 0.098 0.074", "H 0.742 -0.364 1.656", "H 0.691 1.286 1.583", "H 0.243 -2.398 0.499", "H -0.166 -3.559 -0.461", "H 2.333 2.555 0.867", "H 1.563 1.682 -0.162"]}, "run_times": ["search by a learned potential (OrbMol-v2) plus a model of solvation, 2 runs (13 to 21 atoms): 310 to 1,393 s each on 16 vCPUs (AMD EPYC).", "convergence of saddles, with the descents to their ends, by B3LYP-D4 in C-PCM water, in PySCF, 4 runs (21 atoms): 270 to 357 s each on 8 vCPUs (AMD EPYC).", "relaxation of the lowest candidates by B3LYP-D4 in C-PCM water, in PySCF, 4 runs (21 atoms): 172 to 240 s each on 8 vCPUs (AMD EPYC).", "vibrations by B3LYP-D4 in C-PCM water, in PySCF, 6 runs (21 atoms): 226 to 363 s each on 16 vCPUs (AMD EPYC).", "def2-TZVPD single points in PySCF, in four functionals in SMD water, and in ωB97M-V also in C-PCM and a vacuum, 13 runs (2 to 21 atoms): 11 to 466 s each on 4 vCPUs (AMD EPYC, Intel Xeon).", "search by a learned potential (OrbMol-v2) plus a model of solvation, 4 runs (2 to 9 atoms): 10 to 204 s each on 4 vCPUs (AMD EPYC).", "relaxation of the lowest candidates by B3LYP-D4 in C-PCM water, in PySCF, 5 runs (2 to 13 atoms): 12 to 107 s each on 4 vCPUs (AMD EPYC, Intel Xeon).", "vibrations by B3LYP-D4 in C-PCM water, in PySCF, 5 runs (2 to 13 atoms): 7 to 149 s each on 4 vCPUs (AMD EPYC, Intel Xeon)."]}